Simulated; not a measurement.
{"formula": "Ba3BiTe", "space_group": "P2_1/m", "property": "orbital make-up of the electronic states", "method": {"name": "r²SCAN+rVV10, with Löwdin's projections of the states", "program": "our DFT code", "known_error": "In our tests on 61 crystals, our DFT code and VASP agreed within 0.05 eV on a centre and 1 point on a share nine times in ten, but another choice of orbitals often changes a share by 10 to 60% of itself, and typically moves a centre by 0.1 eV, or by 0.3 for an early metal's d and 0.7 for a metal's p."}, "notes": ["Our DFT code projects the states on free atoms' orbitals, made orthogonal by Löwdin's method, and our own script averages over energy, so counts and shares are approximate.", "The values leave out spin–orbit coupling.", "The remaining notes are on the crystal's structure and ground state.", "r²SCAN+rVV10 can give a metal moments that are too large, or that the real one lacks, and can choose the wrong order."], "caution": "The crystal's structure or ground state is in some doubt; see the notes after the results.", "structure": {"cell": {"a": 10.205, "b": 4.824, "c": 10.245, "beta": 103.38}, "sites": [["Ba", "2e", 0.0813, 0.25, 0.3227], ["Ba", "2e", 0.2886, 0.25, 0.0135], ["Ba", "2e", 0.5945, 0.25, 0.3621], ["Bi", "2e", 0.6728, 0.25, 0.7235], ["Te", "2e", 0.1655, 0.25, 0.6704]], "relaxed_in": "r²SCAN+rVV10", "starting_structure": "a calculated one from the Alexandria database"}, "values": {"filled_shells": null, "shares_at_the_fermi_level_percent": null}, "ground_state": {"method": "r²SCAN+rVV10", "program": "our DFT code", "energy_above_hull_meV_per_atom": 110, "magnetic_order": "ferromagnetic", "kind_of_order_is_decided_in_this_method": false}, "notes_on_the_results": {"notes": ["A run for this analysis departs from the ground state's: a moment differs by 0.36 μB. So one of the two isn't converged, or they are in different states. For that reason its figures, which follow, don't count as the crystal's values. Filled states per atom, of the shells that this analysis covers, with their centre, and in brackets their mean energies around the 10% and the 90% mark: Ba 5p, 6.0 electrons at −14.63 eV (−14.92 to −14.40); Bi 6s, 1.9 electrons at −10.24 eV (−10.62 to −10.18); Bi 6p, 5.0 electrons at −1.74 eV (−2.42 to −1.24); Te 5s, 1.9 electrons at −11.40 eV (−12.38 to −11.34); Te 5p, 5.4 electrons at −3.18 eV (−3.60 to −2.48). Energies are from the Fermi level, and states are counted down to −17 eV. A shell may have gaps between its marks, and a little weight in a distant band can pull either one far out.", "A run for this analysis departs from the ground state's: a moment differs by 0.36 μB. So one of the two isn't converged, or they are in different states. For that reason its figures, which follow, don't count as the crystal's values. States at the Fermi level, per eV and per atom of each element: Ba 5d 0.284, Bi 6s 0.006, Bi 6p 0.064, Te 5s 0.005 and Te 5p 0.020. So the states there are 67% Ba 5d, 5% Bi 6p, 2% Te 5p and 26% in other orbitals. The d shell of Ba is wide enough to take in part of its neighbours' states, so its share can be too high. All the states, of both spins, per eV and atom: 0.255 at the Fermi level. Below it they average 0.338 over 0.3 eV and 0.255 over 1.5 eV, and above it 0.522 and 0.820. Averaged over about 0.1 eV, the curve that gives those means has 0.502 at its own Fermi level, so the figures at the Fermi level depend much on how the states are smeared and sampled. Within 1.5 eV of the Fermi level, and averaged over about 0.1 eV, that density is highest (1.00) at +0.95 eV. It is lowest (0.068) at −0.85 eV.", "The remaining notes are on the crystal's structure and ground state.", "The magnetic order is undecided, since a rougher run with opposed spins, which are slight within the atomic spheres, ended near or below parallel spins and wasn't followed up.", "Spin–orbit coupling takes the ground state's density of states at the Fermi level from 0.25 to 0.18 per eV per atom."]}, "run_times": {"this_property": ["Our DFT code, r²SCAN+rVV10 single point with density of states, 6 runs (10 atoms, 686-point k-mesh for the density of states, spin-polarised): from 2.7 min (128 k-points) to 6.0 min (396 k-points) on 16 vCPUs, summing to 23 min.", "Of these, the runs added for the analysis of the shells (methods run: r²SCAN+rVV10) used 3.5 vCPU-hours.", "Of these, the runs added for the analysis of the Fermi level (methods run: r²SCAN+rVV10) used 2.7 vCPU-hours.", "A calculation may also rest on runs that weren't added for it."]}}